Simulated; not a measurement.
{"formula": "BiNiO3", "space_group": "R3", "property": "electric field gradients and quadrupole couplings", "method": {"name": "r²SCAN+U (U = 2.4 eV on Ni)", "program": "our DFT code", "known_error": "In our tests on 74 crystals, none a known magnet or with a U, 83 quadrupole couplings lay typically 10% from the measured ones, but small ones can be far off, and in four salts with nearly degenerate d orbitals Fe's Mössbauer splittings were mostly 1.6 to 3 times too large."}, "notes": ["The gradients are for atoms at rest. Vzz is the tensor's principal value of largest size. A coupling is the size of eQVzz/h, for the isotope's tabulated quadrupole moment Q (Stone, IAEA, INDC(NDS)-0833, 2021, and for Bi arXiv:2503.19488). A site's number counts its element's sites in the structure's order. The gradients are calculated with harder PAW data than usual, which can change the gradients at elements other than Bi by about a tenth.", "Spin–orbit coupling is left out, which can move the gradients at and beside Bi. In our tests it moved some heavy elements' by next to nothing, and Bi's in Bi₂Se₃ by over half.", "The gradients are those of the magnetic state, whose order, uneven filling of the orbitals or slight distortion can give a site a gradient or an asymmetry that the structure's symmetry forbids. Where it makes a site's atoms differ, the largest is given. An NQR line leaves out the hyperfine field of that order, which would split it.", "The remaining notes are on the crystal's structure and ground state.", "The crystal's structure is within 0.1 Å of space group R3c.", "r²SCAN+U can choose the wrong magnetic order, or give one to a crystal that really has none."], "caution": "Some of these results are doubtful; see the notes after them.", "structure": {"cell": {"a": 5.478, "c": 13.364}, "sites": [["Bi", "3a", 0, 0, 0], ["Bi", "3a", 0, 0, 0.4988], ["Ni", "3a", 0, 0, 0.2258], ["Ni", "3a", 0, 0, 0.7226], ["O", "9b", 0.1079, 0.7627, 0.7962], ["O", "9b", 0.1117, 0.3565, 0.298]], "relaxed_in": "r²SCAN+U (U = 2.4 eV on Ni)", "starting_structure": "a calculated one from the Materials Project"}, "values": {"sites": {"Bi1": {"Vzz_1e21_V_per_m2": -16.6, "asymmetry": 0.0, "Vzz_axis": "along c", "isotope": "209Bi", "quadrupole_coupling_size_MHz": 170, "highest_NQR_line_MHz": 28.3}, "Bi2": {"Vzz_1e21_V_per_m2": -17.8, "asymmetry": 0.0, "Vzz_axis": "along c", "isotope": "209Bi", "quadrupole_coupling_size_MHz": 182, "highest_NQR_line_MHz": 30.3}, "Ni1": {"Vzz_1e21_V_per_m2": 0.12, "asymmetry": 0.0, "isotope": "61Ni", "quadrupole_coupling_size_MHz": 0.485, "highest_NQR_line_MHz": 0.243}, "Ni2": {"Vzz_1e21_V_per_m2": -0.07, "asymmetry": 0.0, "isotope": "61Ni", "quadrupole_coupling_size_MHz": 0.283, "highest_NQR_line_MHz": 0.141}, "O1": {"Vzz_1e21_V_per_m2": 8.32, "asymmetry": 0.31, "isotope": "17O", "quadrupole_coupling_size_MHz": 5.15, "highest_NQR_line_MHz": 1.52}, "O2": {"Vzz_1e21_V_per_m2": 8.71, "asymmetry": 0.3, "isotope": "17O", "quadrupole_coupling_size_MHz": 5.39, "highest_NQR_line_MHz": 1.59}}}, "ground_state": {"method": "r²SCAN+U", "program": "our DFT code", "energy_above_hull_meV_per_atom": 75, "magnetic_order": "ferromagnetic", "kind_of_order_is_decided_in_this_method": false}, "notes_on_the_results": {"notes": ["By Löwdin's projections, Bi1's p orbital along the axis of Vzz holds 0.58 electrons, and the two across it 0.53 each on average; Bi2's p orbital along the axis of Vzz holds 0.58 electrons, and the two across it 0.53 each on average. These counts move charge from anions to cations, so they compare only between sites with like neighbours, and to about 0.03 electron. In our tests an imbalance of under 0.2 electron followed the gradient poorly.", "The gradient at Ni1 and Ni2 is less sure than the known error says. In our repeats of gradients over 0.3 × 10²¹ V/m² that passed our other checks, our DFT code's and VASP's sizes differed by over a quarter at 17 of 48 sites of Ni and 12 of 44 of Ir, against 4% of all others.", "At Ni1, Ni2, O1 and O2, a coarser mesh of k-points may change the gradient by up to a quarter, or by 0.04 × 10²¹ V/m² where it is small.", "The remaining notes are on the crystal's structure and ground state.", "Started from a learned potential's guess instead, DFT relaxes the crystal into another form, with space group R3 and 12.31 Å³ per atom, which is 38 meV per atom lower.", "Another structure of this formula, one from the Materials Project in space group P2_1/m, lies 42 meV per atom below the crystal.", "The Ni ions lie on a symmetry axis and, by a rough count from the net moment, may have their d level partly filled, and no run started from a Jahn–Teller distortion that alternates from ion to ion. So r²SCAN+U could have missed a gap that needs such a distortion, or an order of the orbitals or charges.", "The electrons with a U may settle in several states, and this is the lowest that a search found in this cell.", "The crystal comes out as a metal with its U, which suits insulators: a U favours moments, and an order of charges or orbitals that would open a gap can be missed."]}, "run_times": {"this_property": ["Our DFT code, r²SCAN+U single point with electric field gradients, 2 runs (10 atoms, spin-polarised, 800 eV cutoff): 3.4 min (12×12×12 k-mesh) and 7.3 min (15×15×15 k-mesh) on 16 vCPUs (AMD EPYC).", "Our DFT code, r²SCAN+U single point (10 atoms, 10×10×10 k-mesh, spin-polarised): 73 s on 16 vCPUs (AMD EPYC).", "Together these used 3.2 vCPU-hours."]}}